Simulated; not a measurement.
{"formula": "Y3PuS6", "space_group": "P2_1/m", "property": "orbital make-up of the electronic states", "method": {"name": "r²SCAN, with Löwdin's projections of the states", "program": "our DFT code", "known_error": "In our tests on 61 crystals, our DFT code and VASP agreed within 0.05 eV on a centre and 1 point on a share nine times in ten, but another choice of orbitals often changes a share by 10 to 60% of itself, and typically moves a centre by 0.1 eV, or by 0.3 for an early metal's d and 0.7 for a metal's p."}, "notes": ["Our DFT code projects the states on free atoms' orbitals, made orthogonal by Löwdin's method, and our own script averages over energy, so counts and shares are approximate.", "A shell's centre is the mean energy of the middle 80% of its filled states, over all its element's atoms, and its marks are the means around their 10% and 90% points. Its count includes its share of the bonds, so a formally empty shell has one too.", "In reality the 5f states of Pu are much changed by spin–orbit coupling and by correlation, which are left out, so their figures are only a rough guide.", "The shares of the highest filled and the lowest empty state are means over any states that are degenerate with them. Those within 0.3 eV can differ, since a flatter band nearby can outweigh that state.", "The rest of the states lies in shells that aren't named, such as most elements' outer s, or in no orbital, as between the atoms. Most metals' empty p shells aren't projected on, so their neighbours' counts and shares take in part of that weight.", "The d shells of Y and Pu are wide enough to take in part of the neighbours' states, so their weight in the filled states can be too high.", "The remaining notes are on the crystal's structure and ground state.", "A partly filled 5f shell has several states in r²SCAN, and a calculation can end in one that is up to 0.1 eV per atom above the lowest, with another gap and another ranking of the magnetic orders.", "r²SCAN puts the filled 5f levels of plutonium too high and the empty ones too low, so the real gap may be much wider than r²SCAN's.", "With spin–orbit coupling a gap in r²SCAN is usually too narrow, so it needn't be nearer the real one than the gap without.", "r²SCAN can choose the wrong magnetic order, or give one to a crystal that really has none."], "caution": "The crystal's structure or ground state is in some doubt; see the notes after the results.", "structure": {"cell": {"a": 11.057, "b": 3.979, "c": 11.306, "beta": 108.54}, "sites": [["Y", "2e", 0.063, 0.25, 0.1671], ["Y", "2e", 0.3401, 0.25, 0.9158], ["Y", "2e", 0.8193, 0.25, 0.4961], ["Pu", "2e", 0.4509, 0.25, 0.3102], ["S", "2e", 0.023, 0.25, 0.3878], ["S", "2e", 0.1027, 0.25, 0.9379], ["S", "2e", 0.3836, 0.25, 0.5389], ["S", "2e", 0.5821, 0.25, 0.9038], ["S", "2e", 0.6926, 0.25, 0.2486], ["S", "2e", 0.7592, 0.25, 0.7257]], "relaxed_in": "r²SCAN", "starting_structure": "a calculated one from the Alexandria database"}, "values": {"filled_shells": {"Y 4d": {"electrons_per_atom": 1.7, "centre_eV": null, "lower_mark_eV": null, "upper_mark_eV": -1.7}, "Pu 6d": {"electrons_per_atom": 2.0, "centre_eV": null, "lower_mark_eV": null, "upper_mark_eV": -1.7}, "Pu 5f": {"electrons_per_atom": 5.3, "centre_eV": -0.84, "lower_mark_eV": -2.2, "upper_mark_eV": -0.1}, "S 3p": {"electrons_per_atom": 4.7, "centre_eV": -2.71, "lower_mark_eV": -4.1, "upper_mark_eV": -1.4}}, "shares_within_0.3_eV_of_the_valence_band_top_percent": {"Pu 5f": 87, "S 3p": 9, "Y 4d": 2, "Pu 6d": 1, "the rest": 1}, "shares_within_0.3_eV_of_the_conduction_band_bottom_percent": {"Pu 5f": 89, "S 3p": 5, "Y 4d": 2, "Pu 6d": 2, "the rest": 1}, "shares_of_the_highest_filled_state_percent": {"Pu 5f": 75, "S 3p": 21, "Y 4d": 1, "Pu 6d": 1, "the rest": 2}, "shares_of_the_lowest_empty_state_percent": {"Pu 5f": 94, "S 3p": 3, "Pu 6d": 2, "Y 4d": 1, "the rest": 1}}, "ground_state": {"method": "r²SCAN", "program": "our DFT code", "energy_above_hull_meV_per_atom": 3, "magnetic_order": "antiferromagnetic", "kind_of_order_is_decided_in_this_method": false}, "notes_on_the_results": {"notes": ["Part of Y 4d lies far down, among the s bands, which pull its lower mark down to −12.2 eV, and can pull its centre too, which comes out at −3.96 eV, so neither is given as a value.", "Part of Pu 6d lies far down, among the s bands, which pull its lower mark down to −12.5 eV, and can pull its centre too, which comes out at −4.96 eV, so neither is given as a value.", "Energies are from the valence-band top, and states are counted down to −12 eV, or −17 for Y 4d, Pu 6d and S 3p. A shell may have gaps between its marks, so its centre is a mean and needn't be a level. Weight in a distant band can pull a mark far out, and the centre too.", "The remaining notes are on the crystal's structure and ground state.", "The ground state's moments on plutonium are the spins alone, without the orbital moments that spin–orbit coupling brings. The real moments on plutonium, and their order, may be quite different, or they may vanish.", "The magnetic order is undecided, since the lowest states are too close to rank with confidence.", "The gap depends on the order: in r²SCAN and on the same k-points, another state, with a net moment of 5.0 μB per formula unit, has a gap that is 0.11 eV narrower.", "The ground state's band edges weren't searched for again with spin–orbit coupling, so its gap with that may be too wide."]}, "run_times": {"this_property": ["Our DFT code, r²SCAN single point with density of states (40 atoms, 72 k-points, 210-point k-mesh for the density of states, spin-polarised): 14 min on 16 vCPUs (Intel Xeon)."]}}